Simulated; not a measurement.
{"formula": "CuHg2GaS4", "space_group": "I-4", "property": "Bader charges", "method": {"name": "r²SCAN, with Bader's analysis of the density", "program": "our DFT code", "known_error": "In our tests on over 100 crystals, our DFT code's and VASP's mean charges of an element differed by 0.01 e in the median, and by about 0.3 e at most, in perchlorates, where our DFT code's match a calculation with all the electrons."}, "notes": ["A Bader charge is not an oxidation state: in a salt it's usually smaller, and in an alloy it also counts how the atoms share the space.", "Our own script averages the atoms' charges, and gives any maximum of the density on a bond between two like atoms of a non-metal or metalloid to those atoms.", "The values leave out spin–orbit coupling.", "The remaining notes are on the crystal's structure and ground state.", "The ground state's two gaps alone don't show whether spin–orbit coupling has inverted the bands.", "r²SCAN puts Cu's and Ag's filled d levels too high, so such a compound's gap is typically 0.6 to 1.1 eV too narrow, and can close."], "structure": {"cell": {"a": 5.661, "c": 10.972}, "sites": [["Cu", "2a", 0, 0, 0], ["Hg", "2b", 0, 0, 0.5], ["Hg", "2c", 0, 0.5, 0.25], ["Ga", "2d", 0, 0.5, 0.75], ["S", "8g", 0.2075, 0.2506, 0.8758]], "relaxed_in": "r²SCAN", "starting_structure": "a calculated one from the Alexandria database"}, "values": {"mean_charges_e": {"Cu": 0.55, "Hg": 0.58, "Ga": 1.3, "S": -0.76}, "mean_basin_volumes_Å3": {"Cu": 14.0, "Hg": 24.4, "Ga": 12.8, "S": 25.1}}, "ground_state": {"method": "r²SCAN", "program": "our DFT code", "energy_above_hull_meV_per_atom": 17, "magnetic_order": "none"}, "run_times": {"this_property": ["Our DFT code, r²SCAN single point with Bader charges (8 atoms, 245 k-points): 25 s on 4 vCPUs (AMD EPYC)."]}}